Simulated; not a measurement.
{"formula": "Si", "crystal": "Si", "space_group": "Fd-3m", "property": "how much a point defect lowers the lattice thermal conductivity", "of": {"defect": "Ni on Si's site", "site": "8a (0.125, 0.125, 0.125)", "charge": 0, "unpaired_electrons": 0, "guest's_distance_from_that_site_in_r²SCAN_Å": 0.21, "masses_amu": {"Ni": 58.7, "Si": 28.1}, "1e20_per_cm3_as_percent_of_the_atoms": 0.2}, "series": ["Defects on Si's site in Si, at a charge of 0, as scatterers of heat", "Ni on Si's site in Si, at each charge, as a scatterer of heat", "Ni on Si's site in different crystals, at a charge of 0, as a scatterer of heat"], "method": {"programs": "VASP 6.6.1 for the forces, phono3py 4.13 for three-phonon scattering and the Boltzmann equation, FourPhonon 1.3 for four-phonon scattering, and our own scripts for the sum over the three lowest branches, isotope scattering (by Tamura's formula), relaxations, force constants and T-matrix", "steps": ["The defect's spin and starting structure were taken from a separate search of ours in VASP, among several structures. By that search's energies in r²SCAN, set against HSE06's band edges, this is its stable charge for Fermi levels from 0.33 to 0.73 eV above the valence-band top, in a gap of 1.14 eV.", "It was relaxed in r²SCAN in supercells of 64 and 216 sites, and from r²SCAN's structure in HSE06 and in PBEsol in 64, each at that method's own lattice constants. Since one k-point can distort a defect in the small supercell, r²SCAN relaxed it there with 4 symmetric ones, and the force that one alone then leaves was taken out of the other two methods' first relaxations. Its distances and stretching constants are given for the large supercell in r²SCAN, and for the small one in the other two.", "In each of those, force constants were calculated for the guest and its first neighbours, and for any far-moved or spin-bearing atoms and their neighbours, by moves of ±0.02 Å, with symmetry used for equivalent atoms. In r²SCAN's small supercell that was done for the nearest 17 atoms, out to about the second neighbours, and every method takes the outer ones' part from there. HSE06 and PBEsol take the change from the small supercell to the large one from r²SCAN. Further out, to about 11 Å, the change in the force constants comes from the defect's strain and the pure crystal's third-order constants.", "Each phonon's rate of scattering is the T-matrix's, which holds to all orders for one defect in an endless crystal (after Mingo and others, 2010). It's averaged over the defect's orientations, multiplied by the concentration, and added to the phonon's other rates. A rate that is given for a frequency is a weighted mean over the phonons within about 12% of it, each scaled to it as the fourth power (or within about 20% and as the square, for the pure crystal's). So near a sharp resonance it can be far from the rate at that very frequency. Mass and bonds interfere, so their separate parts don't add up to the whole. A resonance here is a frequency at which one scattering channel's phase shift rises through an odd multiple of π/2, where that channel scatters as strongly as it can. It may be sharp or very broad, and is counted only if the shift goes on by at least 0.1π before it falls back. The shifts are found with the crystal's spectrum smoothed over about 0.2% of its highest frequency, so a resonance that needs a sharper feature of that spectrum, such as a flat band's edge, isn't counted. In 200 tests on coarser grids of frequencies and wavevectors, 96% gave the same result within 3%. In the others the lowest resonance moved by up to 60%, or was found on only one grid.", "The pure crystal was relaxed in each method, at 0 K and with no thermal expansion. HSE06's was relaxed in r²SCAN with the hybrid's change in the forces and stress added, as found in a supercell of 64 atoms.", "Its harmonic force constants come from moving each atom by ±0.02 Å, in r²SCAN in a supercell of 216 atoms. HSE06's and PBEsol's are those, plus the method's own difference from r²SCAN in 64 atoms. Each supercell has one k-point, away from Γ, and a cutoff of 420 eV.", "Its third- and fourth-order constants were fitted to the forces in small, randomly shaken supercells, in r²SCAN and in PBEsol. HSE06 has no fit of its own. It takes r²SCAN's, with the third order multiplied by 1.02, the ratio of the two methods' cubic forces in one shaken supercell.", "The conductivity is the lattice's alone, with three-phonon, four-phonon and natural isotope scattering, and is a mean over directions unless one is named. Relaxation times were summed over a mesh of 29,791 wavevectors, except in the three lowest branches, which our own script summed over 6,000 distinct ones that crowd towards Γ. There the three- and four-phonon rates are interpolated, with the three-phonon ones near Γ calculated on meshes two and four times as fine. For longer waves than were calculated, both are taken to fall as the square of the frequency. What the full solution of the Boltzmann equation adds to the relaxation times' result was taken from a mesh of 9,261 wavevectors, and the tunnelling between branches was added."], "known_error": "This method missed our pass mark against measurements at 300 K. For 11 impurities that give few free carriers, r²SCAN's added thermal resistivity is typically off by a factor of 1.6, either way, where the mark was 1.5. The worst three are off by 2.5 to 3, and the conductivity itself typically by 22%. Of 21 pairs of their samples that differ clearly, 15 are in the right order. A twelfth impurity gave no result. The change in the force constants is cut off beyond the nearest atoms, in every method alike. Against r²SCAN's own forces for a frozen sound wave, on ten dopants, that put the bonds' part of the scattering off by about 10% in the middle of the acoustic band, and by a typical factor of 1.5 (2.7 at worst) at the lowest frequencies tested, either way. Against published calculations of 12 defects, r²SCAN's added resistivity is within 40% for nine. For three shallow dopants it's about two to four times smaller than theirs, which we haven't explained."}, "results": {"r²SCAN": {"mean_conductivity_at_300_K_W_per_m_K": {"pure": 159, "1e17 per cm³": 153, "1e18 per cm³": 135, "1e19 per cm³": 92.3, "1e20 per cm³": 33.5, "1e21 per cm³": 7.19}, "defects_per_cm3_that_lower_it_by": {"a tenth": 4.9e+17, "half": 1.6e+19}, "with_1e20_defects_per_cm3": {"fall_at_300_K_percent": 79, "added_thermal_resistivity_at_300_K_m_K_per_kW": 24, "conductivity_at_300_K_with_part_of_the_scattering_W_per_m_K": {"the change of mass alone": 115, "the change of the bonds alone": 38.6}, "other_conductivities_W_per_m_K": {"at 200 K": {"pure": 285, "with_defects": 39.3}, "at 400 K": {"pure": 110, "with_defects": 29.6}, "at 600 K": {"pure": 67.1, "with_defects": 23.9}, "with boundaries that limit free paths to 20 nm, at 300 K": {"pure": 17.9, "with_defects": 11.6}, "with boundaries that limit free paths to 100 nm, at 300 K": {"pure": 46.2, "with_defects": 19.8}, "with boundaries that limit free paths to 1000 nm, at 300 K": {"pure": 95.0, "with_defects": 25.6}}, "below_which_half_of_the_heat_is_carried_by_relaxation_times_at_300_K": {"frequency_THz": {"pure": 3.1}, "free_path_nm": {"pure": 370}}, "mean_scattering_rates_of_phonons_at_300_K_per_ns": {"1 THz": {"by_their_mass_alone": 0.033, "in_the_pure_crystal": 0.95}, "1.5 THz": {"by_their_mass_alone": 0.19, "in_the_pure_crystal": 2.5}, "2 THz": {"by_their_mass_alone": 0.76, "in_the_pure_crystal": 5.5}, "3 THz": {"by_their_mass_alone": 11, "in_the_pure_crystal": 14}, "4 THz": {"by_their_mass_alone": 50, "in_the_pure_crystal": 41}, "6 THz": {"by_their_mass_alone": 27, "in_the_pure_crystal": 53}}}, "lowest_resonance": {"frequency_THz": 1.2}, "the_guest's_neighbours": [{"to": "2 Si", "distance_Å": 2.22, "stretching_constant_eV_per_Å2": 7.9}, {"to": "2 Si", "distance_Å": 2.26, "stretching_constant_eV_per_Å2": 5.7}], "Si's_neighbours_in_the_pure_crystal": [{"to": "4 Si", "distance_Å": 2.36, "stretching_constant_eV_per_Å2": 7.8}], "principal_stiffnesses_against_moving_that_atom_alone_eV_per_Å2": {"Ni": [9.5, 9.8, 15.8], "Si in the pure crystal": [13.8, 13.8, 13.8]}}, "HSE06": {"no_result": "Relaxed in HSE06 with one k-point, an atom moved 0.40 Å from its place in r²SCAN. But with the effect of 4 symmetric k-points added, as found in r²SCAN, the structure that it reached lies 0.416 eV above its unrelaxed start. This defect's state depends on the k-points, though, and the symmetric ones can then hide a real distortion. So we can't tell whether that move is real, and no values are given."}, "PBEsol": {"no_result": "By the symmetry of its structure in PBEsol, some of the guest's principal stiffnesses should be equal, but they came out 53% apart. So the force constants that PBEsol takes from r²SCAN don't fit that structure, and no values are given."}}, "structure": {"host": {"cell_in_Å": {"r²SCAN": {"a": 5.44}, "HSE06": {"a": 5.432}, "PBEsol": {"a": 5.436}}, "sites_in_r²SCAN": [["Si", "8a", 0.125, 0.125, 0.125]], "origin_choice": 2, "starting_structure": "a measured one from the Crystallography Open Database"}, "the_guest's_place_in_r²SCAN_as_fractions_of_the_cell": [0.086, 0.128, 0.127], "nearby_atoms_in_r²SCAN_in_Å_from_the_guest_with_x_along_a_and_y_in_the_plane_of_a_and_b": [["Ni", 0.0, 0.0, 0.0], ["Si", -0.94, -1.42, -1.42], ["Si", -1.02, 1.4, 1.4], ["Si", 1.45, -1.26, 1.19], ["Si", 1.45, 1.19, -1.26], ["Si", -2.44, -2.69, -0.04], ["Si", -2.44, -0.04, -2.69], ["Si", -2.47, 2.69, 0.03], ["Si", -2.47, 0.03, 2.7], ["Si", 0.19, 2.65, -2.68], ["Si", 0.19, -2.68, 2.65], ["Si", 2.86, 2.65, 0.0], ["Si", 2.86, 0.0, 2.65], ["Si", 0.2, 2.78, 2.79], ["Si", 2.88, -0.03, -2.7], ["Si", 2.88, -2.7, -0.03], ["Si", 0.24, -2.82, -2.82]]}, "notes": {"on all the methods": ["These values are for this defect alone, spread at random, with no clusters or precipitates. The higher concentrations may be far more than the crystal can dissolve.", "Spin–orbit coupling is left out.", "In r²SCAN, the added resistivity at 1e20 per cm³ changes by 2.2% without the finest mesh of wavevectors, by relaxation times, and by 11% if the second neighbours' own force constants come from the strain alone.", "The pure crystal's own force constants and scattering rates were calculated once beforehand, in 83 core-hours, which the runs below leave out."], "on r²SCAN": ["An atom beside the defect is held so loosely that it would move by 0.15 Å (root mean square) along its softest direction at 300 K, against 0.07 Å in the pure crystal. Harmonic force constants describe that poorly, so these values are rough."]}, "run_times": ["r²SCAN relaxation in VASP, 12 runs (64 to 216 atoms): 310 to 3,961 s each on 32 vCPUs (AMD EPYC, Intel Xeon).", "r²SCAN relaxation in VASP, 2 runs (64 atoms): 207 to 287 s each on 16 vCPUs (AMD EPYC).", "r²SCAN force constants in VASP, 3 runs (64 atoms): 298 to 1,981 s each on 16 vCPUs (AMD EPYC, Intel Xeon).", "the change in the force constants, and the supercell's stability, 7 runs: 1 to 2 s each on 4 vCPUs (AMD EPYC, Intel Xeon).", "r²SCAN force constants in VASP, 4 runs (216 atoms): 3,064 to 8,251 s each on 32 vCPUs (AMD EPYC, Intel Xeon).", "the T-matrix, and the Boltzmann equation in phono3py, 3 runs: 277 to 476 s each on 16 vCPUs (AMD EPYC, Intel Xeon).", "the scattering's phase shifts, for any resonances, 3 runs: 78 to 113 s each on 16 vCPUs (AMD EPYC, Intel Xeon).", "HSE06 relaxation in VASP, 7 runs (64 atoms): 703 to 1,697 s each on 16 vCPUs (AMD EPYC, Intel Xeon).", "HSE06 force constants in VASP, 2 runs (64 atoms): 4,320 to 4,529 s each on 16 vCPUs (Intel Xeon).", "PBEsol relaxation in VASP, 4 runs (64 atoms): 70 to 311 s each on 16 vCPUs (AMD EPYC, Intel Xeon).", "PBEsol force constants in VASP, 3 runs (64 atoms): 196 to 513 s each on 16 vCPUs (AMD EPYC, Intel Xeon).", "PBEsol relaxation in VASP, 2 runs (64 atoms): 319 to 563 s each on 32 vCPUs (AMD EPYC)."]}